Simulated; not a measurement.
{"formula": "Ti2NbIn2", "space_group": "C2/m", "property": "magnetic ground state among collinear orders", "method": {"name": "r²SCAN", "program": "dft", "known_error": "On metals with no moment on V to Ni or in an f shell in our tests, it told rightly whether a magnet has a net moment or is an antiferromagnet in 4 of 7, gave moments to 7 of 18 that have no magnetic order, and made weak magnets' moments several times too large. Its competing phases and elements may have used any of our builds. Put on one zero, their energies agreed within 0.13 meV per atom in nine of ten, but about one magnetic run in fifty ended in another state."}, "notes": ["The moments are spins alone, and a site's is that within a sphere whose radius is about 0.4 of its atom's shortest bond."], "caution": "Some of these results are doubtful; see the notes after them.", "values": {"magnetic_order": "antiferromagnetic", "kind_of_order_is_decided_in_this_method": true, "net_moment_μB_per_formula_unit": 0.0, "site_moments_μB": {"Ti": [0.56, -0.56]}, "list_of_orders": [{"order": "the ground state's order (spins opposed in half of the Ti–Ti pairs at 2.91 Å and none at 3.58 Å)", "energy_meV_per_magnetic_atom": -4.6}, {"order": "spins opposed in half of the Ti–Ti pairs at 2.91 Å and all at 3.58 Å (0.4 μB on Ti)", "energy_meV_per_magnetic_atom": -3.6}, {"order": "no moments", "energy_meV_per_magnetic_atom": 0}]}, "structure": {"cell": {"a": 10.286, "b": 3.476, "c": 7.233, "beta": 132.55}, "sites": [["Ti", "4i", 0.4025, 0, 0.6309], ["Nb", "2a", 0, 0, 0], ["In", "4i", 0.1927, 0, 0.7818]], "relaxed_in": "r²SCAN", "starting_structure": "a calculated one from the Alexandria database"}, "ground_state": {"method": "r²SCAN", "program": "dft", "energy_above_hull_meV_per_atom": 83}, "notes_on_the_results": {"notes": ["By their coarse meshes of k-points, the list's energies can be several meV off.", "Spins are opposed in half of the Ti–Ti pairs at 2.90 Å and in all at 3.48 Å. Only some starts reach its moments, and DFT often gives such a metal moments that the real one lacks, so this one's may not be real.", "This is the lowest state found from 15 collinear starts. The list's distances and energies, per Ti, are from rougher runs with fewer k-points, on the structure relaxed from parallel spins. With the two compared states relaxed and with the full k-points, this state lies 6.4 meV per Ti below the state without moments.", "In its magnetic order, a distortion strains the crystal by up to 0.4% and shifts atoms by up to 0.01 Å, which is averaged out in the structure that is given."]}}